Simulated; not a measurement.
{"series": "Core levels after adsorption of triazole on hydroxylated amorphous oxides", "what_changes": "the oxide", "about": "These values are gathered from the members' own records, and the series may have further members that aren't given here. A pair of members is compared in the methods that have both. The methods disagree on it if two put it in opposite orders, each by more than any stated margin, and it's otherwise too close to tell if one is within that margin. Signs are counted likewise. A percentage is null where the mean size is within the margin. Agreement between methods doesn't show that they're right.", "quantities": [{"quantity": "N 1s binding energy from the clean face's vacuum level, in eV", "methods_and_checks": ["Plane-wave PAW DFT in VASP 6.6.1, as the difference of total energies with and without a core hole, corrected on a surface for the hole's periodic images. Each functional takes the same structure, which r²SCAN+rVV10 in our DFT code relaxed, mostly from a learned potential's proposal. Each element's binding energies are tied to one measured line, so the functionals' agreement on their size shows little, and it's their changes between members that test them. The runs have a frozen core, and on our test molecules r²SCAN's 2p shifts of Al, Si, P and S were on average 6 to 7% larger than all-electron PySCF's, by up to 0.6 eV, and some metals' were off by as large a share or more. A small shift whose initial- and final-state parts nearly cancel can be off by a larger one. A member with unlike atoms of an element gives the sort that its note names. Unless the quantity names an element, that atom can be of another element from one member to the next, as the one that binds comes first. Outside metals each face has its own zero, its vacuum level, so a change of binding energy between faces includes that of their potentials, and spectra wouldn't show it as it stands. Members can differ in their site and coverage, and their own records have the known errors."], "members": [{"member": "amorphous Al₂O₃ with 7.2 OH per nm²", "note": "1s of N in triazole, bonded to C and N, and to Al of the surface", "r²SCAN": 406.07, "HSE06": 406.14, "PBEsol": 406.11}, {"member": "amorphous SiO₂ with 4.1 OH per nm²", "note": "1s of N in triazole (which has no bond to the surface), bonded to C and N; its sort is unchecked against measurements", "r²SCAN": 405.99, "HSE06": 406.04, "PBEsol": 406.07}, {"member": "amorphous HfO₂ with 6.7 OH per nm²", "note": "1s of N in triazole, bonded to C and N, and to Hf of the surface; its sort is unchecked against measurements", "r²SCAN": 405.15, "HSE06": 405.23, "PBEsol": 405.17}], "agreement": {"margin": 0.1, "all methods": {"on_each_member's_sign": {"agree": 3, "disagree": 0}, "on_each_pair's_order": {"agree": 2, "disagree": 0, "too_close_to_tell": 1}}, "HSE06 against r²SCAN": {"on_each_member's_sign": {"agree": 3, "disagree": 0}, "on_each_pair's_order": {"agree": 2, "disagree": 0, "too_close_to_tell": 1}, "mean_difference": 0.0667, "mean_absolute_difference_as_percent_of_the_mean_size": 0.0, "mean_absolute_difference_in_changes_between_members_as_percent_of_their_mean_size": 3.3}, "PBEsol against r²SCAN": {"on_each_member's_sign": {"agree": 3, "disagree": 0}, "on_each_pair's_order": {"agree": 2, "disagree": 0, "too_close_to_tell": 1}, "mean_difference": 0.0467, "mean_absolute_difference_as_percent_of_the_mean_size": 0.0, "mean_absolute_difference_in_changes_between_members_as_percent_of_their_mean_size": 6.5}}}, {"quantity": "shift from free triazole's N bonded to C and N, in eV", "methods_and_checks": ["Plane-wave PAW DFT in VASP 6.6.1, as the difference of total energies with and without a core hole, corrected on a surface for the hole's periodic images. Each functional takes the same structure, which r²SCAN+rVV10 in our DFT code relaxed, mostly from a learned potential's proposal. Each element's binding energies are tied to one measured line, so the functionals' agreement on their size shows little, and it's their changes between members that test them. The runs have a frozen core, and on our test molecules r²SCAN's 2p shifts of Al, Si, P and S were on average 6 to 7% larger than all-electron PySCF's, by up to 0.6 eV, and some metals' were off by as large a share or more. A small shift whose initial- and final-state parts nearly cancel can be off by a larger one. A member with unlike atoms of an element gives the sort that its note names. Unless the quantity names an element, that atom can be of another element from one member to the next, as the one that binds comes first. Outside metals each face has its own zero, its vacuum level, so a change of binding energy between faces includes that of their potentials, and spectra wouldn't show it as it stands. Members can differ in their site and coverage, and their own records have the known errors."], "members": [{"member": "amorphous Al₂O₃ with 7.2 OH per nm²", "note": "1s of N in triazole, bonded to C and N, and to Al of the surface; counted from free triazole's N bonded to C and N", "r²SCAN": 0.27, "HSE06": 0.27, "PBEsol": 0.2}, {"member": "amorphous SiO₂ with 4.1 OH per nm²", "note": "1s of N in triazole (which has no bond to the surface), bonded to C and N; counted from free triazole's N bonded to C and N; its sort is unchecked against measurements", "r²SCAN": 0.2, "HSE06": 0.16, "PBEsol": 0.16}, {"member": "amorphous HfO₂ with 6.7 OH per nm²", "note": "1s of N in triazole, bonded to C and N, and to Hf of the surface; counted from free triazole's N bonded to C and N; its sort is unchecked against measurements", "r²SCAN": -0.64, "HSE06": -0.65, "PBEsol": -0.74}], "agreement": {"margin": 0.1, "all methods": {"on_each_member's_sign": {"agree": 3, "disagree": 0}, "on_each_pair's_order": {"agree": 2, "disagree": 0, "too_close_to_tell": 1}}, "HSE06 against r²SCAN": {"on_each_member's_sign": {"agree": 3, "disagree": 0}, "on_each_pair's_order": {"agree": 2, "disagree": 0, "too_close_to_tell": 1}, "mean_difference": -0.0167, "mean_absolute_difference_as_percent_of_the_mean_size": 4.5, "mean_absolute_difference_in_changes_between_members_as_percent_of_their_mean_size": 4.4}, "PBEsol against r²SCAN": {"on_each_member's_sign": {"agree": 3, "disagree": 0}, "on_each_pair's_order": {"agree": 2, "disagree": 0, "too_close_to_tell": 1}, "mean_difference": -0.07, "mean_absolute_difference_as_percent_of_the_mean_size": 18.9, "mean_absolute_difference_in_changes_between_members_as_percent_of_their_mean_size": 6.6}}}, {"quantity": "C 1s binding energy from the clean face's vacuum level, in eV", "methods_and_checks": ["Plane-wave PAW DFT in VASP 6.6.1, as the difference of total energies with and without a core hole, corrected on a surface for the hole's periodic images. Each functional takes the same structure, which r²SCAN+rVV10 in our DFT code relaxed, mostly from a learned potential's proposal. Each element's binding energies are tied to one measured line, so the functionals' agreement on their size shows little, and it's their changes between members that test them. The runs have a frozen core, and on our test molecules r²SCAN's 2p shifts of Al, Si, P and S were on average 6 to 7% larger than all-electron PySCF's, by up to 0.6 eV, and some metals' were off by as large a share or more. A small shift whose initial- and final-state parts nearly cancel can be off by a larger one. A member with unlike atoms of an element gives the sort that its note names. Unless the quantity names an element, that atom can be of another element from one member to the next, as the one that binds comes first. Outside metals each face has its own zero, its vacuum level, so a change of binding energy between faces includes that of their potentials, and spectra wouldn't show it as it stands. Members can differ in their site and coverage, and their own records have the known errors."], "members": [{"member": "amorphous Al₂O₃ with 7.2 OH per nm²", "note": "1s of C in triazole, bonded to H and 2 N; its own record has a doubt. Its energy was slow to settle, probably as electrons drifted into a level that the hole pulls down, so every functional's value may include some or all of that transfer.", "HSE06": 292.26, "PBEsol": 292.01}, {"member": "amorphous SiO₂ with 4.1 OH per nm²", "note": "1s of C in triazole (which has no bond to the surface), bonded to H and 2 N; the mean of 1 at 292.35 and 1 at 292.88 in r²SCAN; its sort is unchecked against measurements", "r²SCAN": 292.61, "HSE06": 292.7, "PBEsol": 292.58}, {"member": "amorphous HfO₂ with 6.7 OH per nm²", "note": "1s of C in triazole, bonded to H and 2 N; the mean of 1 at 291.26 and 1 at 291.78 in r²SCAN; its own record has a doubt; its sort is unchecked against measurements. At least one line's energy was slow to settle, probably as electrons drifted into a level that the hole pulls down, so every functional's value may include some or all of that transfer.", "HSE06": 291.68, "PBEsol": 291.42}]}, {"quantity": "shift from free triazole's C bonded to H and 2 N, in eV", "methods_and_checks": ["Plane-wave PAW DFT in VASP 6.6.1, as the difference of total energies with and without a core hole, corrected on a surface for the hole's periodic images. Each functional takes the same structure, which r²SCAN+rVV10 in our DFT code relaxed, mostly from a learned potential's proposal. Each element's binding energies are tied to one measured line, so the functionals' agreement on their size shows little, and it's their changes between members that test them. The runs have a frozen core, and on our test molecules r²SCAN's 2p shifts of Al, Si, P and S were on average 6 to 7% larger than all-electron PySCF's, by up to 0.6 eV, and some metals' were off by as large a share or more. A small shift whose initial- and final-state parts nearly cancel can be off by a larger one. A member with unlike atoms of an element gives the sort that its note names. Unless the quantity names an element, that atom can be of another element from one member to the next, as the one that binds comes first. Outside metals each face has its own zero, its vacuum level, so a change of binding energy between faces includes that of their potentials, and spectra wouldn't show it as it stands. Members can differ in their site and coverage, and their own records have the known errors."], "members": [{"member": "amorphous Al₂O₃ with 7.2 OH per nm²", "note": "1s of C in triazole, bonded to H and 2 N; counted from free triazole's C bonded to H and 2 N (the one at 292.12 eV in r²SCAN, 1.32 and 1.36 Å from its heavy neighbours); its own record has a doubt. Its energy was slow to settle, probably as electrons drifted into a level that the hole pulls down, so every functional's value may include some or all of that transfer. Of its like atoms that share a line, only the one with the hole gives the shift. They differ in the gas, so a step to another member can include a change of atom.", "HSE06": 0.05, "PBEsol": -0.14}, {"member": "amorphous SiO₂ with 4.1 OH per nm²", "note": "1s of C in triazole (which has no bond to the surface), bonded to H and 2 N; the mean of 1 at 0.23 and 1 at 0.12 in r²SCAN; counted from free triazole's C bonded to H and 2 N (the one at 292.12 eV in r²SCAN, 1.32 and 1.36 Å from its heavy neighbours) and free triazole's C bonded to H and 2 N (the one at 292.76 eV in r²SCAN, 1.32 and 1.34 Å from its heavy neighbours); its sort is unchecked against measurements", "r²SCAN": 0.17, "HSE06": 0.17, "PBEsol": 0.11}, {"member": "amorphous HfO₂ with 6.7 OH per nm²", "note": "1s of C in triazole, bonded to H and 2 N; the mean of 1 at -0.86 and 1 at -0.98 in r²SCAN; counted from free triazole's C bonded to H and 2 N (the one at 292.12 eV in r²SCAN, 1.32 and 1.36 Å from its heavy neighbours) and free triazole's C bonded to H and 2 N (the one at 292.76 eV in r²SCAN, 1.32 and 1.34 Å from its heavy neighbours); its own record has a doubt; its sort is unchecked against measurements. At least one line's energy was slow to settle, probably as electrons drifted into a level that the hole pulls down, so every functional's value may include some or all of that transfer.", "HSE06": -0.86, "PBEsol": -1.04}]}, {"quantity": "shift from free triazole's N bonded to H, C and N, in eV", "methods_and_checks": ["Plane-wave PAW DFT in VASP 6.6.1, as the difference of total energies with and without a core hole, corrected on a surface for the hole's periodic images. Each functional takes the same structure, which r²SCAN+rVV10 in our DFT code relaxed, mostly from a learned potential's proposal. Each element's binding energies are tied to one measured line, so the functionals' agreement on their size shows little, and it's their changes between members that test them. The runs have a frozen core, and on our test molecules r²SCAN's 2p shifts of Al, Si, P and S were on average 6 to 7% larger than all-electron PySCF's, by up to 0.6 eV, and some metals' were off by as large a share or more. A small shift whose initial- and final-state parts nearly cancel can be off by a larger one. A member with unlike atoms of an element gives the sort that its note names. Unless the quantity names an element, that atom can be of another element from one member to the next, as the one that binds comes first. Outside metals each face has its own zero, its vacuum level, so a change of binding energy between faces includes that of their potentials, and spectra wouldn't show it as it stands. Members can differ in their site and coverage, and their own records have the known errors."], "members": [{"member": "amorphous Al₂O₃ with 7.2 OH per nm²", "note": "1s of N in triazole, bonded to H, C and N; counted from free triazole's N bonded to H, C and N", "r²SCAN": -0.64, "HSE06": -0.59, "PBEsol": -0.75}, {"member": "amorphous SiO₂ with 4.1 OH per nm²", "note": "1s of N in triazole (which has no bond to the surface), bonded to H, C and N; counted from free triazole's N bonded to H, C and N; its sort is unchecked against measurements", "r²SCAN": -0.26, "HSE06": -0.23, "PBEsol": -0.32}, {"member": "amorphous HfO₂ with 6.7 OH per nm²", "note": "1s of N in triazole, bonded to H, C and N; counted from free triazole's N bonded to H, C and N; its sort is unchecked against measurements", "r²SCAN": -1.22, "HSE06": -1.18, "PBEsol": -1.35}], "agreement": {"margin": 0.1, "all methods": {"on_each_member's_sign": {"agree": 3, "disagree": 0}, "on_each_pair's_order": {"agree": 3, "disagree": 0}}, "HSE06 against r²SCAN": {"on_each_member's_sign": {"agree": 3, "disagree": 0}, "on_each_pair's_order": {"agree": 3, "disagree": 0}, "mean_difference": 0.04, "mean_absolute_difference_as_percent_of_the_mean_size": 5.7, "mean_absolute_difference_in_changes_between_members_as_percent_of_their_mean_size": 2.1}, "PBEsol against r²SCAN": {"on_each_member's_sign": {"agree": 3, "disagree": 0}, "on_each_pair's_order": {"agree": 3, "disagree": 0}, "mean_difference": -0.1, "mean_absolute_difference_as_percent_of_the_mean_size": 14.2, "mean_absolute_difference_in_changes_between_members_as_percent_of_their_mean_size": 7.3}}}, {"quantity": "shift from free triazole's N bonded to 2 C, in eV", "methods_and_checks": ["Plane-wave PAW DFT in VASP 6.6.1, as the difference of total energies with and without a core hole, corrected on a surface for the hole's periodic images. Each functional takes the same structure, which r²SCAN+rVV10 in our DFT code relaxed, mostly from a learned potential's proposal. Each element's binding energies are tied to one measured line, so the functionals' agreement on their size shows little, and it's their changes between members that test them. The runs have a frozen core, and on our test molecules r²SCAN's 2p shifts of Al, Si, P and S were on average 6 to 7% larger than all-electron PySCF's, by up to 0.6 eV, and some metals' were off by as large a share or more. A small shift whose initial- and final-state parts nearly cancel can be off by a larger one. A member with unlike atoms of an element gives the sort that its note names. Unless the quantity names an element, that atom can be of another element from one member to the next, as the one that binds comes first. Outside metals each face has its own zero, its vacuum level, so a change of binding energy between faces includes that of their potentials, and spectra wouldn't show it as it stands. Members can differ in their site and coverage, and their own records have the known errors."], "members": [{"member": "amorphous Al₂O₃ with 7.2 OH per nm²", "note": "1s of N in triazole, bonded to 2 C; counted from free triazole's N bonded to 2 C", "r²SCAN": -0.15, "HSE06": -0.11, "PBEsol": -0.24}, {"member": "amorphous SiO₂ with 4.1 OH per nm²", "note": "1s of N in triazole (which has no bond to the surface), bonded to 2 C; counted from free triazole's N bonded to 2 C; its sort is unchecked against measurements", "r²SCAN": 0.32, "HSE06": 0.32, "PBEsol": 0.29}, {"member": "amorphous HfO₂ with 6.7 OH per nm²", "note": "1s of N in triazole, bonded to 2 C; counted from free triazole's N bonded to 2 C; its sort is unchecked against measurements", "r²SCAN": -0.82, "HSE06": -0.78, "PBEsol": -0.93}], "agreement": {"margin": 0.1, "all methods": {"on_each_member's_sign": {"agree": 3, "disagree": 0}, "on_each_pair's_order": {"agree": 3, "disagree": 0}}, "HSE06 against r²SCAN": {"on_each_member's_sign": {"agree": 3, "disagree": 0}, "on_each_pair's_order": {"agree": 3, "disagree": 0}, "mean_difference": 0.0267, "mean_absolute_difference_as_percent_of_the_mean_size": 6.2, "mean_absolute_difference_in_changes_between_members_as_percent_of_their_mean_size": 3.5}, "PBEsol against r²SCAN": {"on_each_member's_sign": {"agree": 3, "disagree": 0}, "on_each_pair's_order": {"agree": 3, "disagree": 0}, "mean_difference": -0.0767, "mean_absolute_difference_as_percent_of_the_mean_size": 17.8, "mean_absolute_difference_in_changes_between_members_as_percent_of_their_mean_size": 7.0}}}, {"quantity": "shift from the substrate's own line, of a surface atom that the species has changed, in eV", "methods_and_checks": ["Plane-wave PAW DFT in VASP 6.6.1, as the difference of total energies with and without a core hole, corrected on a surface for the hole's periodic images. Each functional takes the same structure, which r²SCAN+rVV10 in our DFT code relaxed, mostly from a learned potential's proposal. Each element's binding energies are tied to one measured line, so the functionals' agreement on their size shows little, and it's their changes between members that test them. The runs have a frozen core, and on our test molecules r²SCAN's 2p shifts of Al, Si, P and S were on average 6 to 7% larger than all-electron PySCF's, by up to 0.6 eV, and some metals' were off by as large a share or more. A small shift whose initial- and final-state parts nearly cancel can be off by a larger one. A member with unlike atoms of an element gives the sort that its note names. Unless the quantity names an element, that atom can be of another element from one member to the next, as the one that binds comes first. Outside metals each face has its own zero, its vacuum level, so a change of binding energy between faces includes that of their potentials, and spectra wouldn't show it as it stands. Members can differ in their site and coverage, and their own records have the known errors."], "members": [{"member": "amorphous Al₂O₃ with 7.2 OH per nm²", "note": "2p3/2 of surface Al bonded to 5 O, and to N of the species", "r²SCAN": 0.5, "HSE06": 0.51, "PBEsol": 0.48}, {"member": "amorphous HfO₂ with 6.7 OH per nm²", "note": "4f7/2 of surface Hf bonded to 6 O, and to N of the species; its sort is unchecked against measurements", "r²SCAN": 0.29, "HSE06": 0.31, "PBEsol": 0.27}], "agreement": {"margin": 0.1, "all methods": {"on_each_member's_sign": {"agree": 2, "disagree": 0}, "on_each_pair's_order": {"agree": 1, "disagree": 0}}, "HSE06 against r²SCAN": {"on_each_member's_sign": {"agree": 2, "disagree": 0}, "on_each_pair's_order": {"agree": 1, "disagree": 0}, "mean_difference": 0.015, "mean_absolute_difference_as_percent_of_the_mean_size": 3.8, "mean_absolute_difference_in_changes_between_members_as_percent_of_their_mean_size": 4.8}, "PBEsol against r²SCAN": {"on_each_member's_sign": {"agree": 2, "disagree": 0}, "on_each_pair's_order": {"agree": 1, "disagree": 0}, "mean_absolute_difference_as_percent_of_the_mean_size": 5.1, "mean_absolute_difference_in_changes_between_members_as_percent_of_their_mean_size": 0.0}}}]}